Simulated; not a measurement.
{"material": "Re(0001) on Al₂SiO₅(101) (andalusite structure)", "family": "metal films on oxides and halides", "design": {"metal": "Re(0001)", "substrate": "Al2SiO5(101)"}, "interface": "Re(0001) on Al₂SiO₅(101) (andalusite structure)", "metal_structure": "hcp", "model": "A clean film on a clean face, at 0 K. It is strained to a common cell with at least six of its atoms to a layer, and never to a smaller one or a multiple of that, even where the two lattices match, so it usually meets the face at many different sites. The work of adhesion is the work to part them, or twice the metal's surface energy if that is less. The contact angle follows from it by the Young–Dupré equation.", "method": "r²SCAN+rVV10 with PAW at 450 eV, in the DFT code. The learned potential PET-MAD searched for the face's reconstruction and the film's placing, and DFT relaxed the lowest that it found, with the ceramic's lower half held and the film's outer layers rigid. There is no dipole correction. Each material's crystal and surface energy, and an insulator's band edges, were calculated once beforehand, and aren't among this design's timed runs.", "check_against_measurements": {"summary": "The work of adhesion was compared with published wetting, mostly read at second hand (Harding 1970, Ogino 1973, Li 1992, Gladkikh 2015, and others). Nearly all is of liquid drops, whose works were divided by 0.78, the median ratio of the liquids' measured tensions to the calculated surface energies. On 46 pairs, changes were 0.73 J/m² off, against 0.84 for predicting none, but changes of substrate alone were no better than predicting none, and Fe, Co and Ni on silica came out about 1 J/m² too low. So the least change is supported only for a change of metal. A single contact angle, fitted to all pairs, does better, at 0.60. Pairs that reacted in the laboratory were left out, though some are allowed here, such as Ti on MgO. The angle was not scored, and the height and the barrier are unchecked. Three pairs that were found later, on Y₂O₃ and BaTiO₃, were missed by 0.4 to 0.6 J/m², and leave those figures nearly as they are. Only 16 of the listed crystals were compared, so the rest are unchecked, as are films of Sb, Bi and compounds.", "properties": {"work of adhesion": {"bar": "missed, with an error in a change of 0.73 J/m² where at most 0.45 was allowed, and 73% of signs right where 80% were needed", "least_change_taken_as_resolved": "0.8 J/m²"}}, "failed": {"a work of adhesion's change between two substrates": "an error in a change of 0.68 J/m², against a bar of 0.45 and 0.60 for predicting no change"}}, "work_of_adhesion_J_per_m2": 1.05, "work_to_part_J_per_m2": 1.05, "work_to_part_before_sides_relax_J_per_m2": 2.35, "work_to_part_by_PET_MAD_J_per_m2": 0.75, "given_back_as_sides_relax_J_per_m2": {"film": 0.22, "ceramic": 1.07}, "contact_angle_degrees": 132, "metal_surface_energy_J_per_m2": 3.21, "ceramic_surface_energy_mean_of_both_faces_J_per_m2": 1.45, "first_layer_above_highest_ceramic_atom_angstrom": 1.83, "first_layer_to_nearest_ceramic_atom": {"Re–O": {"least_angstrom": 2.17, "mean_angstrom": 2.84, "film_atoms": 12, "film_atoms_near_the_least": 6, "near_means_within_angstrom": 0.35}, "Re–Si": {"least_angstrom": 3.16, "mean_angstrom": 3.78, "film_atoms": 12, "film_atoms_near_the_least": 6, "near_means_within_angstrom": 0.35}, "Re–Al": {"least_angstrom": 2.96, "mean_angstrom": 3.51, "film_atoms": 12, "film_atoms_near_the_least": 6, "near_means_within_angstrom": 0.35}}, "in_the_top_angstrom_of_a_cell_of_the_bare_face": "4 O, 2 Si and 2 Al", "area_angstrom2": 75.2, "film_principal_strains": [0.0013, -0.0458], "angle_as_laid_between_film_shortest_in_plane_bond_and_face_shortest_repeat_degrees": 0.0, "k_mesh": [3, 3, 1], "electron_barrier_with_HSE06_edges_eV": 2.77, "ceramic_HSE06_gap_on_its_mesh_eV": 6.85, "barrier_range_over_the_middle_atoms_eV": 0.57, "barrier_definition": "The bulk's HSE06 conduction edge, lined up on the electrostatic potential at the slab's middle atoms, less the slab's r²SCAN+rVV10 Fermi level. The range is the span of those atoms' line-ups. That span is between single sites of a thin, relaxed slab, and isn't the mean's error. In 173 test designs the innermost atoms alone moved the mean by at most about 0.25 eV.", "bulk_HSE06_and_r2SCAN_edges_seconds_on_16_CPUs": 148, "crystals": ["Al₂SiO₅ is indexed in Pnnm, with a = 7.768 Å, b = 7.879 Å, c = 5.551 Å, as DFT relaxed it. It started from the Crystallography Open Database's entry 2101671, which PET-MAD relaxed first."], "structure_relaxed_by_PET_MAD": {"cell_angstrom": [[0.0, 7.879, 0.0], [-9.548, 0.0, 0.0], [0.0, 0.0, 28.237]], "elements": ["O", "O", "O", "O", "Si", "Si", "Al", "Al", "Al", "Al", "O", "O", "O", "O", "O", "O", "O", "O", "O", "O", "O", "O", "Al", "Al", "Al", "Al", "Si", "Si", "O", "O", "O", "O", "O", "O", "O", "O", "Si", "Si", "Al", "Al", "Al", "Al", "O", "O", "O", "O", "O", "O", "O", "O", "O", "O", "O", "O", "Al", "Al", "Al", "Al", "Si", "Si", "O", "O", "O", "O", "Re", "Re", "Re", "Re", "Re", "Re", "Re", "Re", "Re", "Re", "Re", "Re", "Re", "Re", "Re", "Re", "Re", "Re", "Re", "Re", "Re", "Re", "Re", "Re", "Re", "Re", "Re", "Re", "Re", "Re", "Re", "Re", "Re", "Re", "Re", "Re", "Re", "Re", "Re", "Re", "Re", "Re", "Re", "Re", "Re", "Re", "Re", "Re"], "positions_angstrom": [[-2.531, 2.836, 5.5], [-7.305, 1.103, 5.501], [-9.317, 2.972, 5.743], [-4.543, 0.967, 5.743], [-8.151, 2.102, 6.405], [-3.377, 1.837, 6.405], [-6.015, 0.348, 6.413], [-1.241, 3.59, 6.412], [-2.513, 6.768, 7.293], [-7.286, 5.05, 7.292], [-7.08, 3.266, 6.986], [-2.306, 0.673, 6.986], [-6.903, 6.795, 7.153], [-2.129, 5.022, 7.153], [-4.192, 6.745, 7.666], [-8.966, 5.073, 7.666], [-8.707, 1.139, 7.701], [-3.933, 2.8, 7.701], [-6.07, 1.129, 8.038], [-1.296, 2.809, 8.038], [-5.854, 4.717, 8.269], [-1.08, 7.101, 8.269], [-5.653, 2.854, 8.237], [-0.879, 1.085, 8.238], [-7.319, 0.048, 8.715], [-2.545, 3.891, 8.714], [-4.902, 5.906, 8.825], [-0.128, 5.912, 8.825], [-3.765, 5.032, 9.601], [-8.539, 6.787, 9.601], [-5.779, 6.835, 9.797], [-1.005, 4.984, 9.798], [-0.844, 1.054, 10.112], [-5.618, 2.882, 10.113], [-2.851, 2.822, 10.303], [-7.625, 1.116, 10.305], [-1.725, 1.971, 11.139], [-6.498, 1.965, 11.141], [-8.926, 7.902, 11.084], [-4.154, 3.912, 11.082], [-0.967, 4.992, 11.601], [-5.741, 6.822, 11.601], [-0.81, 3.132, 11.805], [-5.585, 0.803, 11.806], [-5.409, 5.036, 11.791], [-0.634, 6.777, 11.792], [-7.504, 6.854, 12.049], [-2.73, 4.961, 12.051], [-2.38, 1.062, 12.368], [-7.153, 2.872, 12.372], [-9.229, 1.065, 12.602], [-4.454, 2.87, 12.599], [-9.045, 4.695, 12.718], [-4.274, 7.118, 12.721], [-8.937, 2.814, 12.991], [-4.163, 1.122, 12.99], [-0.964, 7.832, 13.253], [-5.736, 3.983, 13.253], [-3.356, 5.888, 13.223], [-8.13, 5.925, 13.222], [-6.874, 5.212, 13.968], [-2.102, 6.606, 13.968], [-9.03, 6.866, 14.212], [-4.258, 4.946, 14.214], [-14.084, 8.558, 15.976], [-16.455, 9.872, 15.988], [-9.255, 8.551, 15.927], [-11.682, 9.83, 15.987], [-14.028, 11.154, 15.925], [-16.475, 12.481, 16.025], [-9.309, 11.147, 15.981], [-11.633, 12.454, 16.138], [-14.052, 13.766, 16.134], [-16.407, 7.248, 16.137], [-9.279, 13.815, 16.131], [-11.701, 7.222, 16.024], [-12.514, 8.548, 18.221], [-14.898, 9.85, 18.17], [-17.301, 8.544, 18.207], [-10.123, 9.851, 18.167], [-12.528, 11.157, 18.205], [-14.904, 12.465, 18.195], [-17.288, 11.154, 18.223], [-10.126, 12.464, 18.297], [-12.509, 13.811, 18.25], [-14.9, 7.237, 18.297], [-17.284, 13.77, 18.246], [-10.131, 7.237, 18.193], [-14.089, 8.535, 20.512], [-16.476, 9.848, 20.512], [-9.316, 8.535, 20.512], [-11.702, 9.848, 20.512], [-14.089, 11.161, 20.512], [-16.476, 12.474, 20.512], [-9.316, 11.161, 20.512], [-11.702, 12.474, 20.512], [-14.089, 13.787, 20.512], [-16.476, 7.221, 20.512], [-9.316, 13.787, 20.512], [-11.702, 7.221, 20.512], [-12.498, 8.535, 22.737], [-14.885, 9.848, 22.737], [-17.272, 8.535, 22.737], [-10.111, 9.848, 22.737], [-12.498, 11.161, 22.737], [-14.885, 12.474, 22.737], [-17.272, 11.161, 22.737], [-10.111, 12.474, 22.737], [-12.498, 13.787, 22.737], [-14.885, 7.222, 22.737], [-17.272, 13.787, 22.737], [-10.111, 7.222, 22.737]]}, "structure_relaxed_by_DFT": {"cell_angstrom": [[0.0, 7.879, 0.0], [-9.548, 0.0, 0.0], [0.0, 0.0, 28.237]], "elements": ["O", "O", "O", "O", "Si", "Si", "Al", "Al", "Al", "Al", "O", "O", "O", "O", "O", "O", "O", "O", "O", "O", "O", "O", "Al", "Al", "Al", "Al", "Si", "Si", "O", "O", "O", "O", "O", "O", "O", "O", "Si", "Si", "Al", "Al", "Al", "Al", "O", "O", "O", "O", "O", "O", "O", "O", "O", "O", "O", "O", "Al", "Al", "Al", "Al", "Si", "Si", "O", "O", "O", "O", "Re", "Re", "Re", "Re", "Re", "Re", "Re", "Re", "Re", "Re", "Re", "Re", "Re", "Re", "Re", "Re", "Re", "Re", "Re", "Re", "Re", "Re", "Re", "Re", "Re", "Re", "Re", "Re", "Re", "Re", "Re", "Re", "Re", "Re", "Re", "Re", "Re", "Re", "Re", "Re", "Re", "Re", "Re", "Re", "Re", "Re", "Re", "Re"], "positions_angstrom": [[-2.531, 2.836, 5.5], [-7.305, 1.103, 5.501], [-9.317, 2.972, 5.743], [-4.543, 0.967, 5.743], [-8.151, 2.102, 6.405], [-3.377, 1.837, 6.405], [-6.015, 0.348, 6.413], [-1.241, 3.59, 6.412], [-2.513, 6.768, 7.293], [-7.286, 5.05, 7.292], [-7.08, 3.266, 6.986], [-2.306, 0.673, 6.986], [-6.903, 6.795, 7.153], [-2.129, 5.022, 7.153], [-4.192, 6.745, 7.666], [-8.966, 5.073, 7.666], [-8.707, 1.139, 7.701], [-3.933, 2.8, 7.701], [-6.07, 1.129, 8.038], [-1.296, 2.809, 8.038], [-5.854, 4.717, 8.269], [-1.08, 7.101, 8.269], [-5.653, 2.854, 8.237], [-0.879, 1.085, 8.238], [-7.319, 0.048, 8.715], [-2.545, 3.891, 8.714], [-4.902, 5.906, 8.825], [-0.128, 5.912, 8.825], [-3.765, 5.032, 9.601], [-8.539, 6.787, 9.601], [-5.779, 6.835, 9.797], [-1.005, 4.984, 9.798], [-0.856, 1.057, 10.09], [-5.63, 2.882, 10.09], [-2.862, 2.827, 10.286], [-7.635, 1.112, 10.287], [-1.733, 1.975, 11.121], [-6.506, 1.964, 11.121], [-8.926, 7.894, 11.082], [-4.152, 3.924, 11.082], [-0.98, 4.996, 11.606], [-5.753, 6.821, 11.607], [-0.822, 3.14, 11.784], [-5.594, 0.798, 11.783], [-5.421, 5.042, 11.768], [-0.647, 6.775, 11.768], [-7.519, 6.854, 12.051], [-2.746, 4.964, 12.051], [-2.404, 1.06, 12.334], [-7.177, 2.878, 12.334], [-9.254, 1.063, 12.561], [-4.48, 2.875, 12.56], [-9.075, 4.708, 12.741], [-4.303, 7.109, 12.744], [-8.954, 2.804, 12.971], [-4.18, 1.135, 12.97], [-1.0, 7.831, 13.211], [-5.774, 3.985, 13.21], [-3.373, 5.88, 13.237], [-8.146, 5.937, 13.236], [-6.895, 5.197, 13.96], [-2.121, 6.62, 13.961], [-9.057, 6.897, 14.205], [-4.283, 4.919, 14.206], [-14.062, 8.59, 16.012], [-16.43, 9.896, 16.004], [-9.243, 8.547, 15.778], [-11.656, 9.799, 16.003], [-14.016, 11.15, 15.775], [-16.512, 12.522, 16.053], [-9.289, 11.107, 16.01], [-11.604, 12.436, 16.177], [-14.069, 13.738, 16.18], [-16.378, 7.26, 16.177], [-9.295, 13.837, 16.18], [-11.737, 7.174, 16.053], [-12.493, 8.549, 18.185], [-14.864, 9.852, 18.119], [-17.276, 8.542, 18.155], [-10.091, 9.843, 18.118], [-12.503, 11.153, 18.154], [-14.888, 12.447, 18.173], [-17.267, 11.146, 18.185], [-10.1, 12.457, 18.261], [-12.495, 13.804, 18.254], [-14.874, 7.238, 18.262], [-17.269, 13.77, 18.254], [-10.114, 7.248, 18.174], [-14.072, 8.534, 20.522], [-16.459, 9.848, 20.522], [-9.298, 8.534, 20.522], [-11.685, 9.848, 20.522], [-14.072, 11.161, 20.522], [-16.459, 12.474, 20.522], [-9.298, 11.161, 20.522], [-11.685, 12.474, 20.522], [-14.072, 13.787, 20.522], [-16.459, 7.221, 20.522], [-9.298, 13.787, 20.522], [-11.685, 7.221, 20.522], [-12.481, 8.534, 22.747], [-14.868, 9.848, 22.747], [-17.255, 8.534, 22.747], [-10.094, 9.848, 22.747], [-12.481, 11.161, 22.747], [-14.868, 12.474, 22.747], [-17.255, 11.161, 22.747], [-10.094, 12.474, 22.747], [-12.481, 13.787, 22.747], [-14.868, 7.221, 22.747], [-17.255, 13.787, 22.747], [-10.094, 7.221, 22.747]]}, "run_times": ["search of a film's placings with PET-MAD (112 atoms): 132 s on 16 vCPUs (AMD EPYC).", "r²SCAN+rVV10 relaxation of a slab, 5 runs (48 to 112 atoms): 41 to 397 s each on 16 vCPUs (AMD EPYC, Intel Xeon).", "r²SCAN+rVV10 levels of a slab (112 atoms): 96 s on 16 vCPUs (Intel Xeon)."]}